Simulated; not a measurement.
{"formula": "C9H5N3", "space_group": "P2_1/c", "property": "doping limits", "method": {"name": "r²SCAN+rVV10 supercells of the charged native defects, at one k-point, corrected for their size, and set against HSE06's band edges", "program": "VASP 6.6.1, with our DFT code for the band edges and the permittivity, and pydefect 0.10.1 for the correction", "known_error": "Where two crystals' limits differed by 0.75 eV or more, the one with the lower value had reached the higher measured carrier density in 26 of 26 p-type pairs, mostly against three oxides, and 36 of 47 n-type ones, and in wide gaps the limits can be too hopeful by 0.7 eV or more."}, "notes": ["A limit is the Fermi level at which the first of these native defects costs nothing, and says nothing of whether a dopant dissolves or is shallow.", "The remaining notes are on the crystal's structure and ground state.", "In a crystal of molecules, the gap in r²SCAN+rVV10 was typically 35 to 45% narrower than by G₀W₀ in our tests."], "caution": "Some of these results are doubtful; see the notes after them.", "structure": {"cell": {"a": 3.74, "b": 18.731, "c": 10.029, "beta": 92.03}, "sites": [["C", "4e", 0.0531, 0.1709, 0.4206], ["C", "4e", 0.1231, 0.1057, 0.4776], ["C", "4e", 0.1654, 0.2346, 0.4849], ["C", "4e", 0.3147, 0.1023, 0.6015], ["C", "4e", 0.3136, 0.6026, 0.6631], ["C", "4e", 0.3532, 0.233, 0.6048], ["C", "4e", 0.3509, 0.028, 0.1642], ["C", "4e", 0.4341, 0.167, 0.6653], ["C", "4e", 0.4354, 0.5389, 0.7265], ["H", "4e", 0.0303, 0.0564, 0.4315], ["H", "4e", 0.0947, 0.6743, 0.1741], ["H", "4e", 0.0989, 0.215, 0.9379], ["H", "4e", 0.1634, 0.6002, 0.5685], ["H", "4e", 0.4412, 0.2183, 0.1543], ["N", "4e", 0.2703, 0.0805, 0.1102], ["N", "4e", 0.3769, 0.6653, 0.7168], ["N", "4e", 0.3819, 0.0381, 0.6582]], "relaxed_in": "r²SCAN+rVV10", "starting_structure": "a measured one from the Crystallography Open Database"}, "values": {"host_band_gap_eV": 3.13, "p_type_limit_above_valence_band_eV": 1.72, "n_type_limit_below_conduction_band_eV": 0.58, "growth_for_these_limits": "the only one that competing phases leave"}, "ground_state": {"method": "r²SCAN+rVV10", "program": "our DFT code", "energy_above_hull_meV_per_atom": 285, "magnetic_order": "none"}, "notes_on_the_results": {"notes": ["The limits are from vacancies of C, H and N; interstitial C, H and N; the antisites C on H, C on N, H on C, H on N, N on C and N on H. Of the sites of C and H, only three each were calculated. Net charges are in brackets, with any spin. The elements' usual charges are no guide here, so each is taken with its electrons paired at growing charges of both signs, up to one that is too great for it, and beyond 4 only as far as its ions' full charges lead. Unpaired electrons are tried where one of those states has a level for them. A listed state needn't be the defect's stable one anywhere in the gap, and at a high charge may include carriers that the host traps beside it. A defect that rebuilds its bonds in a way that wasn't calculated may cost less, which would make a limit too hopeful. The supercell has 204 atoms, and its images lie 10.8 Å apart. There, at one mean-value k-point, away from Γ, VASP relaxed 276 defect structures with PBEsol, and then, with r²SCAN+rVV10, each defect's best at each charge that it held. A relaxation stops, often at its first step in the second functional, once it is predicted to gain under 4 meV more in the first or 8 meV in the second, and that gain is counted. One that runs out of steps may have up to 50 meV left. The size correction (after Kumagai and Oba) uses a static permittivity of 2.7 to 4.3 by axis.", "Aligned by the mean electrostatic potential, HSE06's valence-band top lies 0.29 eV below r²SCAN+rVV10's, and its conduction-band bottom 0.39 eV above r²SCAN+rVV10's, whose gap is 2.45 eV with the supercell's settings. The chemical potentials are bounded by the crystal's competing phases, calculated in our DFT code with r²SCAN+rVV10 at 0 K, and by H₂ and N₂ at 1000 K and 1 bar, with free energies from CODATA and the NIST-JANAF tables. Any lower form of its own formula is ignored. These energies put the crystal 285 meV per atom above its competing phases of other formulas, so it is taken as level with them, which narrows the chemical potentials' range or fixes them. No growth is in equilibrium with so unstable a crystal. Its own atoms' chemical potentials are on average 0.28 eV higher than those that are used, and one element's may be many times that, which could shift a limit either way.", "p-type limit: 1.72 eV, counted from the valence-band top into the gap. With the Fermi level there, N on C (+) costs nothing. This is with chemical potentials, counted from the elements at 0 K, of 0.00 eV for C, −0.44 eV for H and −0.13 eV for N, in equilibrium with elemental C, solid NH₃ from the Materials Project and solid C₃H₆N₆. By these energies the crystal can't form from H₂ and N₂ at 1000 K and 1 bar (−0.71 eV for H and −1.03 eV for N).", "In that growth, with the Fermi level at the valence-band top, the formation energies, in the order in which the donors would pin it, are −1.72 eV for N on C (+), −1.27 eV for interstitial H (+), −0.02 eV for H on C (+), 0.24 eV for the H vacancy (+), 0.87 eV for the N vacancy (+), 1.86 eV for N on H (+, spin 1/2), 2.19 eV for C on N (+), 2.22 eV for C on H (+), 4.86 eV for interstitial C (2+), 2.82 eV for interstitial N (+) and 3.16 eV for interstitial C (+, spin 1/2). Where a defect costs more at a greater charge, by these energies it never takes that charge with the Fermi level in the gap. For a lower form of the H vacancy (+), a lower form of interstitial N (+), C on H (3+), a lower form of C on N (+) and a lower form of H on C (+) there is only a rough estimate from PBEsol, by which each would pin the Fermi level later. N on C (+) has 1 H at 1.08 Å, where C had 1 H at 1.08 Å, and lies 0.6 Å off the site, and 3 H atoms have moved 0.6 to 0.8 Å off their sites.", "n-type limit: 0.58 eV, counted from the conduction-band bottom into the gap. With the Fermi level there, H on C (−) costs nothing. This is in the same growth.", "In that growth, with the Fermi level at the conduction-band bottom, the formation energies, in the order in which the acceptors would pin it, are −0.58 eV for H on C (−), −0.14 eV for the N vacancy (−), 0.61 eV for N on C (−), 0.68 eV for the C vacancy (−, spin 1/2), 1.52 eV for the C vacancy (2−), 1.10 eV for interstitial H (−), 1.78 eV for C on N (−), 3.64 eV for H on N (2−), 2.09 eV for N on H (−, spin 1/2), 2.09 eV for the H vacancy (−), 2.35 eV for H on N (−, spin 1/2), 2.38 eV for C on H (−), 5.07 eV for interstitial C (2−) and 4.52 eV for interstitial C (−, spin 1/2). Where a defect costs more at a greater charge, by these energies it never takes that charge with the Fermi level in the gap. For a lower form of the H vacancy (−), a lower form of interstitial C (2−), interstitial N (−) and N on H (2−) there is only a rough estimate from PBEsol, by which each would pin the Fermi level later. H on C (−) has 1 N at 1.03 Å, where C had 1 N at 1.16 Å, and lies 1.3 Å off the site, and 2 N atoms have moved 0.7 to 0.8 Å towards the defect's site.", "HSE06 often falls short in a gap this wide. DD-RSH-CAM, a hybrid whose exact exchange follows the crystal's screening in r²SCAN, puts the band edges 4.4 eV apart, by our DFT code and without spin–orbit coupling. With its edges in place of HSE06's, the same defects would give a p-type limit of 2.30 eV and an n-type limit of 1.31 eV. In our tests on four oxides and nitrides, published n-type limits lay within about 0.2 eV of DD-RSH-CAM's, and three p-type ones between the two hybrids'.", "The C vacancy (2+), the C vacancy (+), the H vacancy (3+), the H vacancy (2+), the N vacancy (3+), the N vacancy (2+), interstitial C (4+), interstitial C (3+), interstitial H (3+), interstitial H (2+), interstitial N (3+), interstitial N (2+), C on N (3+), C on N (2+), H on C (3+), H on C (2+), H on N (2+), H on N (+), N on C (3+), N on C (2+) and N on H (2+) are left out, since each doesn't hold that charge here, and takes electrons from the valence band or from distant atoms. The C vacancy (4−), the C vacancy (3−), the H vacancy (3−), the H vacancy (2−), the N vacancy (3−), the N vacancy (2−), interstitial C (4−), interstitial C (3−), interstitial H (3−), interstitial H (2−), interstitial N (3−), interstitial N (2−), C on H (3−), C on H (2−), C on N (3−), C on N (2−), H on C (3−), H on C (2−), H on N (4−), H on N (3−), N on C (3−), N on C (2−), N on H (4−) and N on H (3−) are left out, since each doesn't hold that charge here, and gives electrons to the conduction band or to distant atoms. Whether a defect holds a charge was tested only in PBEsol or r²SCAN, so a state that is left out might be held with the Fermi level between r²SCAN's band edge and HSE06's. One of the runs for each of interstitial C (2+), N on H (2+), the C vacancy (2−) and H on C (3−) gave no usable energy, so a cheaper form may have been missed. A hole or an electron in a wide orbital that is made of a band's own states is taken to move with that band's edge from r²SCAN to HSE06. The formation energies above include that change, which is 1.14 eV for interstitial C (2+), 0.29 eV for interstitial C (+, spin 1/2), 0.78 eV for H on N (2−) and 0.78 eV for N on C (−)."]}, "run_times": {"this_property": ["Our DFT code, r²SCAN single point, 2 runs (68 atoms): 14 s (16 k-points) and 38 s (54 k-points) on 16 vCPUs (Intel Xeon).", "Our DFT code, r²SCAN single point with band energies, 3 runs (68 atoms): from 13 s (28 k-points, bands at 4 k-points) to 19 s (16 k-points, bands at 12 k-points) on 16 vCPUs, summing to 49 s.", "Our DFT code, HSE06 single point with band energies (68 atoms, 12 k-points, bands at 2 k-points): 5.1 min on 32 vCPUs (Intel Xeon).", "Our DFT code, r²SCAN DFPT Γ-point phonons, permittivity and Born charges with their ground state (68 atoms, 20 k-points, further k-points of its own for the field's response): 2.5 min on 16 vCPUs (AMD EPYC).", "pydefect, finite-size charge corrections, 296 runs: 2 to 11 s each on 4 vCPUs, summing to 19 min.", "Our DFT code, r²SCAN DFPT permittivity and Born charges with their ground state (68 atoms, 20 k-points, further k-points of its own for the field's response): 56 s on 16 vCPUs (Intel Xeon).", "Our DFT code, RPA@r²SCAN dielectric matrix at one q-point with its ground state (68 atoms, 3 k-points, 2,929 empty bands, 100 eV screening cutoff): 5.2 min on 16 vCPUs (Intel Xeon).", "Our DFT code, DD-RSH-CAM single point (68 atoms, 12 k-points): 4.1 min on 32 vCPUs (Intel Xeon).", "Our DFT code, DD-RSH-CAM's screened stand-in single point with band energies (68 atoms, 12 k-points, bands at 2 k-points): 4.2 min on 32 vCPUs (Intel Xeon).", "Its runs, timed or not, include those on the perfect crystal, and any on an element, but not those behind its hull of competing phases."]}}